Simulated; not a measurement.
{"material": "MoRh₃ on CdZnTe₂(001)", "family": "metallic compounds on III–V and II–VI semiconductors", "design": {"semiconductor": "CdZnTe2", "face": "(001)", "contact": "MoRh3"}, "name": "MoRh₃ on CdZnTe₂(001)", "semiconductor": "CdZnTe2", "semiconductor_face": "(001)", "contact": "MoRh3", "contact_structure": "relaxed from COD 1523677", "contact_space_group": "P6_3/mmc", "spin": "none, so any magnetic order is left out", "terminating_element": null, "segregated_element": null, "method": "Periodic cells of alternating semiconductor and contact, each with two interfaces and its own orientation of the contact, which takes the strain. The learned potential PET-MAD chose each cell's endings and arrangement. Our DFT code then relaxed all but the semiconductor's middle in r²SCAN (PAW, 480 eV). A barrier joins r²SCAN's Fermi level to the bulk's HSE06 band edges through the electrostatic potential in that middle, with spin–orbit coupling in the valence edge. It and the interface energy are means of the cell's two interfaces. The interface energy is against the bulk semiconductor and the strained contact, whose strain energy is the learned potential's, at the chemical potentials given, and against the pure element for any added atoms. A relaxation has settled once its forces are under 0.12 eV/Å and the next step promises under 0.03 eV, or once they are under 0.35 eV/Å and two steps have gained under 0.03 eV.", "check_against_measurements": {"summary": "This method failed its comparison with measurements on such contacts. Against 47 published barriers of cleanly laid contacts on III–V crystals, nearly all pure metals and two on an antimony-covered face, it was 0.30 eV off (root mean square), and 0.19 eV too low on average. The difference between two contacts on one crystal was 0.22 eV off, which is worse than the 0.17 eV of predicting none, though the difference between two semiconductors under one metal did beat that. These compounds, the ordered alloys and interface energies are unchecked. So these values are this method's, and aren't known to be a real contact's.", "properties": {}}, "notes": ["every interface is clean and at 0 K; the search lets the outer 3 to 4 Å of each crystal mix, which for a reactive metal can take up most or all of the contact, as that may be only 11 Å thick", "the search is short and can miss the lowest arrangement, and the barriers have no image lowering or band bending", "the k-mesh is shifted to leave out the zone's centre, so states at a band's very edge aren't sampled; a negative barrier means that the Fermi level lies in the band, and its size is rough", "VASP supplied the band edges' small steps from the k-mesh to the true extrema, and the spin–orbit shift", "CdZnTe₂ is an ordered crystal, which stands for the alloy with equal parts", "a parent compound's calculated gap is 0.2 to 0.4 eV too narrow, so this crystal's is probably narrower than the real alloy's", "the comparison with measurements above has no II–VI crystal; in a separate one, electron barriers on ZnS, ZnTe and CdTe were nearly 0.4 eV too low"], "caution": "Some of these results are doubtful; see the notes after them.", "electron_barrier_eV": 1.28, "hole_barrier_eV": 0.19, "hse06_band_gap_eV": 1.48, "interface_energy_J_per_m2": 0.92, "values_are": "means over the cells", "cells_without_a_result": 0, "barrier_standard_error_eV": 0.14, "barrier_standard_error_is": "from the difference between a cell's two interfaces", "chemical_potentials_against_the_elements_eV": {"Cd": -0.74, "Zn": -0.74, "Te": -0.37, "Mo": -0.52, "Rh": -0.17}, "cells": [{"contact_face": "(11-20)", "contact_strains_percent": [3.0, -5.5], "area_angstrom2": 79.8, "formula": "Cd15Mo16Rh56Te36Zn17", "electron_barrier_eV": 1.41, "hole_barrier_eV": 0.06, "interface_energy_J_per_m2": 0.74, "rough_electron_barriers_at_the_semiconductors_upper_and_lower_faces_from_the_field_in_its_middle_eV": [1.65, 1.18], "k_mesh": [4, 4, 1], "largest_force_eV_per_angstrom": 0.046, "relaxation_settled": true, "thickest_mixed_layer_angstrom": 0.0, "contact_atoms": 72, "contact_atoms_over_3.6_angstrom_from_the_semiconductors": 41, "structure_from_the_learned_potential": {"lattice_angstrom": [[8.936, 0.0, 0.0], [0.0, 8.936, 0.0], [-4.078, 0.279, 38.485]], "species": ["Rh", "Rh", "Rh", "Rh", "Rh", "Rh", "Rh", "Rh", "Rh", "Rh", "Rh", "Mo", "Mo", "Mo", "Rh", "Mo", "Rh", "Rh", "Rh", "Rh", "Rh", "Rh", "Rh", "Rh", "Te", "Te", "Zn", "Te", "Te", "Cd", "Cd", "Cd", "Te", "Te", "Te", "Te", "Zn", "Zn", "Zn", "Zn", "Te", "Te", "Te", "Te", "Cd", "Cd", "Cd", "Cd", "Te", "Te", "Te", "Te", "Zn", "Zn", "Zn", "Zn", "Te", "Te", "Te", "Te", "Cd", "Cd", "Cd", "Cd", "Te", "Te", "Te", "Te", "Zn", "Zn", "Zn", "Zn", "Te", "Te", "Te", "Te", "Cd", "Cd", "Cd", "Cd", "Te", "Te", "Te", "Te", "Te", "Te", "Te", "Te", "Zn", "Zn", "Zn", "Zn", "Rh", "Rh", "Rh", "Rh", "Rh", "Rh", "Rh", "Rh", "Mo", "Mo", "Mo", "Rh", "Rh", "Mo", "Rh", "Rh", "Rh", "Rh", "Rh", "Rh", "Rh", "Rh", "Rh", "Rh", "Rh", "Rh", "Rh", "Rh", "Mo", "Mo", "Mo", "Mo", "Rh", "Rh", "Rh", "Rh", "Rh", "Rh", "Rh", "Rh", "Rh", "Rh", "Rh", "Rh", "Mo", "Mo", "Mo", "Mo"], "cartesian_positions_angstrom": [[4.085, 3.991, -17.406], [8.55, 4.013, -17.396], [1.842, 2.484, -17.391], [6.322, 2.486, -17.39], [4.082, 8.472, -17.372], [6.308, 6.952, -17.368], [1.852, 6.95, -17.366], [8.546, 8.489, -17.354], [1.854, 4.667, -16.038], [4.086, 1.796, -16.026], [6.32, 4.669, -16.027], [1.838, 0.261, -16.007], [8.545, 6.259, -16.003], [6.318, 0.264, -15.997], [8.549, 1.84, -16.012], [4.078, 6.238, -15.962], [4.071, 8.468, -14.638], [6.36, 6.863, -14.616], [1.789, 6.852, -14.606], [4.087, 4.07, -14.6], [8.55, 8.553, -14.583], [1.846, 2.377, -14.568], [6.324, 2.392, -14.566], [8.564, 4.199, -14.492], [1.987, 4.67, -13.081], [6.177, 4.697, -13.073], [8.502, 6.503, -13.075], [1.899, 0.033, -13.06], [6.238, 0.017, -13.06], [8.44, 2.083, -12.75], [4.017, 2.116, -12.681], [2.247, 6.611, -10.689], [8.527, 6.691, -10.312], [0.372, 2.234, -10.157], [4.813, 6.735, -10.109], [4.811, 2.252, -10.072], [8.803, 4.39, -8.764], [8.832, 0.086, -8.755], [4.433, 4.469, -8.695], [4.443, 0.045, -8.686], [6.691, 8.936, -7.2], [6.67, 4.466, -7.198], [2.172, -0.024, -7.264], [2.158, 4.495, -7.272], [6.702, 6.702, -5.514], [6.702, 2.234, -5.514], [2.234, 6.702, -5.514], [2.234, 2.234, -5.514], [8.936, 6.702, -3.791], [0.0, 2.234, -3.791], [4.468, 6.702, -3.791], [4.468, 2.234, -3.791], [0.0, 0.0, -2.326], [0.0, 4.468, -2.326], [4.468, 0.0, -2.326], [4.468, 4.468, -2.326], [6.702, 8.936, -0.862], [6.702, 4.468, -0.862], [2.234, 0.0, -0.862], [2.234, 4.468, -0.862], [6.702, 6.702, 0.862], [6.702, 2.234, 0.862], [2.234, 6.702, 0.862], [2.234, 2.234, 0.862], [8.936, 6.702, 2.586], [0.0, 2.234, 2.586], [4.468, 6.702, 2.586], [4.468, 2.234, 2.586], [0.0, 0.0, 4.05], [0.0, 4.468, 4.05], [4.468, 0.0, 4.05], [4.468, 4.468, 4.05], [6.702, 8.936, 5.514], [6.702, 4.468, 5.514], [2.234, 0.0, 5.514], [2.234, 4.468, 5.514], [6.705, 6.639, 7.301], [6.702, 2.166, 7.283], [2.236, 6.639, 7.301], [2.234, 2.166, 7.284], [4.467, 2.854, 8.812], [8.935, 2.855, 8.812], [4.469, 7.282, 8.864], [0.001, 7.282, 8.864], [2.236, 0.358, 11.215], [6.704, 0.359, 11.218], [2.237, 4.828, 11.289], [6.705, 4.831, 11.29], [8.938, 2.251, 11.315], [4.473, 2.251, 11.316], [0.006, 6.674, 11.396], [4.473, 6.675, 11.396], [0.007, 8.895, 12.764], [4.472, 8.895, 12.765], [2.238, 2.668, 12.807], [2.238, 7.169, 12.815], [6.706, 7.168, 12.816], [6.705, 2.675, 12.81], [0.006, 4.324, 12.832], [4.468, 4.325, 12.833], [0.002, 2.056, 14.206], [4.47, 2.056, 14.207], [6.704, 4.985, 14.217], [8.939, 6.559, 14.235], [4.472, 6.56, 14.236], [2.236, 4.986, 14.218], [6.706, 0.491, 14.256], [2.238, 0.49, 14.259], [8.938, 4.29, 15.583], [2.238, 2.761, 15.586], [4.471, 4.291, 15.585], [6.705, 2.761, 15.588], [2.237, 7.227, 15.602], [6.705, 7.228, 15.602], [4.472, 8.748, 15.618], [8.94, 8.747, 15.616], [2.237, 4.981, 16.959], [6.705, 4.981, 16.958], [0.004, 2.07, 16.95], [4.471, 2.072, 16.952], [0.003, 6.504, 16.947], [4.47, 6.505, 16.944], [2.236, 0.545, 16.945], [6.704, 0.545, 16.944], [2.238, 7.234, 18.345], [6.705, 7.234, 18.346], [0.003, 8.752, 18.345], [4.472, 8.756, 18.349], [2.237, 2.766, 18.355], [6.705, 2.765, 18.356], [0.004, 4.283, 18.354], [4.472, 4.288, 18.359], [2.237, 0.513, 19.744], [6.705, 0.512, 19.747], [0.004, 6.534, 19.75], [4.47, 6.546, 19.753], [0.004, 2.031, 19.759], [4.47, 2.04, 19.76], [2.237, 5.016, 19.756], [6.704, 5.016, 19.754]]}, "structure_relaxed_in_r2scan": {"lattice_angstrom": [[8.936, 0.0, 0.0], [0.0, 8.936, 0.0], [-4.076, 0.28, 38.488]], "species": ["Rh", "Rh", "Rh", "Rh", "Rh", "Rh", "Rh", "Rh", "Rh", "Rh", "Rh", "Mo", "Mo", "Mo", "Rh", "Mo", "Rh", "Rh", "Rh", "Rh", "Rh", "Rh", "Rh", "Rh", "Te", "Te", "Zn", "Te", "Te", "Cd", "Cd", "Cd", "Te", "Te", "Te", "Te", "Zn", "Zn", "Zn", "Zn", "Te", "Te", "Te", "Te", "Cd", "Cd", "Cd", "Cd", "Te", "Te", "Te", "Te", "Zn", "Zn", "Zn", "Zn", "Te", "Te", "Te", "Te", "Cd", "Cd", "Cd", "Cd", "Te", "Te", "Te", "Te", "Zn", "Zn", "Zn", "Zn", "Te", "Te", "Te", "Te", "Cd", "Cd", "Cd", "Cd", "Te", "Te", "Te", "Te", "Te", "Te", "Te", "Te", "Zn", "Zn", "Zn", "Zn", "Rh", "Rh", "Rh", "Rh", "Rh", "Rh", "Rh", "Rh", "Mo", "Mo", "Mo", "Rh", "Rh", "Mo", "Rh", "Rh", "Rh", "Rh", "Rh", "Rh", "Rh", "Rh", "Rh", "Rh", "Rh", "Rh", "Rh", "Rh", "Mo", "Mo", "Mo", "Mo", "Rh", "Rh", "Rh", "Rh", "Rh", "Rh", "Rh", "Rh", "Rh", "Rh", "Rh", "Rh", "Mo", "Mo", "Mo", "Mo"], "cartesian_positions_angstrom": [[4.084, 3.997, -17.41], [8.547, 4.014, -17.401], [1.843, 2.485, -17.39], [6.318, 2.486, -17.394], [4.079, 8.476, -17.393], [6.302, 6.958, -17.364], [1.852, 6.957, -17.36], [8.543, 8.49, -17.375], [1.851, 4.684, -16.055], [4.084, 1.801, -16.015], [6.32, 4.686, -16.046], [1.829, 0.244, -15.998], [8.542, 6.297, -15.991], [6.318, 0.246, -15.991], [8.548, 1.849, -15.995], [4.073, 6.28, -15.935], [4.067, 8.476, -14.642], [6.366, 6.856, -14.622], [1.773, 6.84, -14.605], [4.087, 4.074, -14.611], [8.547, 8.57, -14.573], [1.857, 2.379, -14.578], [6.312, 2.389, -14.581], [8.566, 4.212, -14.49], [1.98, 4.653, -13.08], [6.186, 4.67, -13.072], [8.499, 6.509, -13.059], [1.888, 0.029, -13.07], [6.238, 0.016, -13.066], [8.42, 2.131, -12.737], [4.0, 2.162, -12.661], [2.223, 6.62, -10.628], [8.498, 6.68, -10.322], [0.436, 2.228, -10.172], [4.811, 6.721, -10.148], [4.894, 2.24, -10.083], [8.798, 4.366, -8.767], [8.829, 0.11, -8.747], [4.429, 4.466, -8.709], [4.438, 0.03, -8.704], [6.684, 8.936, -7.214], [6.667, 4.461, -7.212], [2.178, -0.023, -7.276], [2.161, 4.489, -7.286], [6.702, 6.702, -5.514], [6.702, 2.234, -5.514], [2.234, 6.702, -5.514], [2.234, 2.234, -5.514], [8.936, 6.702, -3.791], [0.0, 2.234, -3.791], [4.468, 6.702, -3.791], [4.468, 2.234, -3.791], [0.0, 0.0, -2.326], [0.0, 4.468, -2.326], [4.468, 0.0, -2.326], [4.468, 4.468, -2.326], [6.702, 8.936, -0.862], [6.702, 4.468, -0.862], [2.234, 0.0, -0.862], [2.234, 4.468, -0.862], [6.702, 6.702, 0.862], [6.702, 2.234, 0.862], [2.234, 6.702, 0.862], [2.234, 2.234, 0.862], [8.936, 6.702, 2.586], [0.0, 2.234, 2.586], [4.468, 6.702, 2.586], [4.468, 2.234, 2.586], [0.0, 0.0, 4.05], [0.0, 4.468, 4.05], [4.468, 0.0, 4.05], [4.468, 4.468, 4.05], [6.702, 8.936, 5.514], [6.702, 4.468, 5.514], [2.234, 0.0, 5.514], [2.234, 4.468, 5.514], [6.703, 6.644, 7.272], [6.703, 2.171, 7.271], [2.236, 6.644, 7.272], [2.235, 2.17, 7.271], [4.469, 2.832, 8.824], [8.937, 2.833, 8.824], [4.47, 7.256, 8.858], [0.002, 7.256, 8.858], [2.237, 0.343, 11.204], [6.703, 0.345, 11.205], [2.236, 4.83, 11.29], [6.704, 4.83, 11.291], [8.938, 2.255, 11.324], [4.47, 2.255, 11.324], [0.002, 6.714, 11.384], [4.47, 6.715, 11.385], [0.003, 8.898, 12.779], [4.47, 8.899, 12.779], [2.235, 2.662, 12.802], [2.236, 7.155, 12.822], [6.705, 7.157, 12.822], [6.705, 2.661, 12.802], [0.002, 4.345, 12.839], [4.47, 4.344, 12.839], [0.002, 2.09, 14.2], [4.47, 2.09, 14.199], [6.704, 4.988, 14.222], [8.938, 6.575, 14.236], [4.471, 6.575, 14.237], [2.236, 4.987, 14.222], [6.704, 0.505, 14.272], [2.237, 0.505, 14.272], [8.938, 4.292, 15.602], [2.236, 2.775, 15.591], [4.47, 4.292, 15.602], [6.705, 2.776, 15.59], [2.236, 7.232, 15.606], [6.705, 7.232, 15.607], [4.47, 8.758, 15.63], [8.938, 8.757, 15.63], [2.237, 4.992, 16.953], [6.704, 4.992, 16.953], [0.003, 2.066, 16.955], [4.47, 2.068, 16.956], [0.002, 6.508, 16.95], [4.47, 6.51, 16.946], [2.237, 0.552, 16.944], [6.702, 0.552, 16.943], [2.235, 7.236, 18.351], [6.705, 7.237, 18.351], [0.002, 8.757, 18.352], [4.47, 8.759, 18.355], [2.238, 2.77, 18.355], [6.704, 2.769, 18.354], [0.003, 4.288, 18.358], [4.472, 4.294, 18.358], [2.237, 0.521, 19.755], [6.703, 0.52, 19.759], [0.001, 6.532, 19.756], [4.47, 6.54, 19.766], [0.004, 2.035, 19.771], [4.472, 2.044, 19.771], [2.239, 5.019, 19.768], [6.703, 5.019, 19.769]]}}, {"contact_face": "(11-21)", "contact_strains_percent": [5.6, -2.5], "area_angstrom2": 99.8, "formula": "Cd20Mo21Rh70Te46Zn21", "electron_barrier_eV": 1.16, "hole_barrier_eV": 0.32, "interface_energy_J_per_m2": 1.1, "rough_electron_barriers_at_the_semiconductors_upper_and_lower_faces_from_the_field_in_its_middle_eV": [0.99, 1.32], "k_mesh": [4, 4, 1], "largest_force_eV_per_angstrom": 0.069, "relaxation_settled": true, "thickest_mixed_layer_angstrom": 1.4, "contact_atoms": 91, "contact_atoms_over_3.6_angstrom_from_the_semiconductors": 53, "structure_from_the_learned_potential": {"lattice_angstrom": [[4.468, 8.936, 0.0], [-8.936, 4.468, 0.0], [-0.913, 3.909, 40.325]], "species": ["Rh", "Rh", "Rh", "Rh", "Rh", "Mo", "Rh", "Mo", "Mo", "Mo", "Rh", "Rh", "Rh", "Rh", "Rh", "Rh", "Rh", "Rh", "Rh", "Cd", "Te", "Rh", "Cd", "Te", "Te", "Te", "Te", "Te", "Cd", "Cd", "Cd", "Te", "Te", "Te", "Te", "Te", "Zn", "Zn", "Zn", "Zn", "Zn", "Te", "Te", "Te", "Te", "Te", "Cd", "Cd", "Cd", "Cd", "Cd", "Te", "Te", "Te", "Te", "Te", "Zn", "Zn", "Zn", "Zn", "Zn", "Te", "Te", "Te", "Te", "Te", "Cd", "Cd", "Cd", "Cd", "Cd", "Te", "Te", "Te", "Te", "Te", "Zn", "Zn", "Zn", "Zn", "Zn", "Te", "Te", "Te", "Te", "Te", "Cd", "Cd", "Cd", "Cd", "Cd", "Te", "Te", "Te", "Te", "Te", "Zn", "Zn", "Zn", "Te", "Te", "Zn", "Te", "Rh", "Te", "Te", "Zn", "Rh", "Rh", "Rh", "Rh", "Rh", "Mo", "Zn", "Rh", "Mo", "Rh", "Rh", "Rh", "Mo", "Rh", "Rh", "Mo", "Rh", "Rh", "Mo", "Rh", "Rh", "Rh", "Rh", "Rh", "Rh", "Rh", "Rh", "Mo", "Mo", "Rh", "Rh", "Rh", "Rh", "Mo", "Mo", "Rh", "Rh", "Rh", "Rh", "Rh", "Rh", "Rh", "Rh", "Mo", "Mo", "Rh", "Rh", "Rh", "Rh", "Mo", "Mo", "Rh", "Rh", "Rh", "Rh", "Rh", "Rh", "Rh", "Rh", "Mo", "Mo", "Rh", "Rh", "Rh", "Rh", "Mo", "Mo", "Rh", "Rh", "Rh", "Rh"], "cartesian_positions_angstrom": [[-0.375, 9.088, -16.831], [-2.599, 4.655, -16.827], [-7.121, 6.768, -16.819], [-2.166, 11.085, -16.816], [0.075, 4.352, -16.775], [-4.493, 6.517, -16.77], [-4.833, 11.352, -16.712], [2.234, 8.748, -16.668], [-0.796, 6.704, -15.729], [-7.511, 4.381, -15.737], [-3.14, 2.066, -15.717], [-2.733, 8.549, -15.674], [-5.504, 8.613, -15.658], [-0.492, 1.689, -15.605], [-4.959, 4.138, -15.62], [1.707, 6.27, -15.545], [-3.174, 6.12, -14.615], [0.742, 8.518, -14.433], [3.505, 8.203, -14.38], [-1.413, 4.031, -14.378], [-4.164, 10.346, -14.304], [-6.162, 6.21, -14.316], [-1.031, 10.675, -14.312], [1.514, 4.06, -13.804], [-1.631, 7.808, -13.277], [-2.152, 1.33, -13.273], [-4.419, 4.557, -13.083], [-7.751, 4.511, -12.99], [1.938, 6.972, -12.323], [-6.611, 6.926, -11.306], [-2.301, 11.236, -11.065], [-0.033, 6.669, -10.274], [-4.231, 2.171, -10.168], [-0.186, 2.288, -10.17], [-4.156, 6.729, -10.14], [-4.843, 11.132, -10.123], [0.022, 8.842, -8.761], [0.007, 4.501, -8.737], [-4.443, 4.476, -8.717], [-0.052, 0.061, -8.707], [-4.501, 8.876, -8.63], [-6.716, 4.457, -7.272], [2.201, 4.46, -7.201], [2.21, 8.935, -7.208], [-2.218, 4.476, -7.217], [-2.212, 8.946, -7.24], [-2.234, 11.169, -5.514], [-6.702, 6.702, -5.514], [2.234, 6.702, -5.514], [-2.234, 2.234, -5.514], [-2.234, 6.702, -5.514], [0.0, 11.169, -3.791], [-4.468, 6.702, -3.791], [-4.468, 11.169, -3.791], [0.0, 2.234, -3.791], [0.0, 6.702, -3.791], [-4.468, 4.468, -2.326], [-4.468, 8.936, -2.326], [0.0, 0.0, -2.326], [0.0, 4.468, -2.326], [0.0, 8.936, -2.326], [-6.702, 4.468, -0.862], [2.234, 4.468, -0.862], [2.234, 8.936, -0.862], [-2.234, 4.468, -0.862], [-2.234, 8.936, -0.862], [-2.234, 11.169, 0.862], [-6.702, 6.702, 0.862], [2.234, 6.702, 0.862], [-2.234, 2.234, 0.862], [-2.234, 6.702, 0.862], [0.0, 11.169, 2.586], [-4.468, 6.702, 2.586], [-4.468, 11.169, 2.586], [0.0, 2.234, 2.586], [0.0, 6.702, 2.586], [-4.468, 4.468, 4.05], [-4.468, 8.936, 4.05], [0.0, 0.0, 4.05], [0.0, 4.468, 4.05], [0.0, 8.936, 4.05], [-6.702, 4.468, 5.514], [2.234, 4.468, 5.514], [2.234, 8.936, 5.514], [-2.234, 4.468, 5.514], [-2.234, 8.936, 5.514], [-2.156, 11.16, 7.184], [-6.65, 6.712, 7.342], [2.298, 6.686, 7.238], [-2.126, 2.243, 7.283], [-2.441, 6.691, 7.196], [-4.418, 2.38, 8.863], [-4.38, 11.431, 8.871], [-0.122, 6.593, 8.87], [-4.454, 6.571, 9.136], [0.015, 2.46, 9.204], [-4.311, 9.043, 9.667], [0.24, 8.978, 9.88], [0.014, 4.69, 10.807], [2.247, 7.936, 11.326], [-1.945, 9.267, 11.586], [-0.254, 2.172, 11.916], [-6.984, 4.543, 12.012], [-0.706, 6.962, 12.022], [-3.156, 2.898, 12.094], [-5.566, 9.065, 12.159], [-3.164, 6.583, 13.106], [1.068, 4.086, 13.174], [3.821, 8.843, 13.17], [-0.984, 11.088, 13.207], [-5.782, 6.685, 13.252], [0.943, 9.072, 13.244], [-1.297, 4.78, 13.274], [-3.579, 11.25, 13.43], [-1.791, 2.151, 14.26], [-1.388, 8.492, 14.282], [-4.02, 8.7, 14.314], [3.031, 6.274, 14.33], [-3.684, 4.108, 14.378], [0.799, 1.758, 14.412], [0.369, 6.548, 14.377], [-6.309, 4.347, 14.506], [2.202, 8.562, 15.428], [-1.982, 5.966, 15.476], [-6.442, 8.198, 15.485], [-4.615, 6.309, 15.506], [0.294, 10.407, 15.483], [-0.154, 4.017, 15.514], [-2.337, 10.682, 15.561], [-4.188, 12.631, 15.587], [1.65, 5.998, 16.63], [-5.044, 3.729, 16.7], [-6.896, 5.66, 16.704], [-0.166, 7.906, 16.618], [-4.7, 10.056, 16.587], [-2.472, 3.354, 16.618], [-2.8, 8.218, 16.647], [-0.592, 1.521, 16.65], [-0.693, 5.326, 17.782], [-2.923, 12.013, 17.828], [1.187, 3.481, 17.8], [-1.055, 10.151, 17.789], [3.382, 7.858, 17.822], [-3.316, 5.618, 17.81], [-5.145, 7.546, 17.797], [1.548, 9.77, 17.78], [-1.553, 7.591, 18.936], [-8.265, 5.358, 18.962], [-1.154, 2.801, 18.949], [-3.385, 9.5, 18.935], [1.043, 7.197, 18.937], [-5.645, 4.955, 18.981], [-6.011, 9.82, 18.941], [-3.769, 3.104, 18.975], [-3.897, 6.92, 20.095], [2.794, 9.162, 20.09], [-2.034, 5.071, 20.087], [-4.267, 11.78, 20.094], [0.18, 9.461, 20.088], [-6.535, 7.236, 20.071], [0.568, 4.684, 20.074], [-1.652, 11.368, 20.106], [-4.747, 9.224, 21.215], [-2.515, 2.489, 21.272], [-4.354, 4.409, 21.256], [2.325, 6.657, 21.233], [-2.135, 8.802, 21.283], [0.074, 2.094, 21.274], [-0.29, 6.946, 21.238], [-6.992, 4.71, 21.243], [1.848, 4.064, 22.319], [-0.388, 10.753, 22.362], [-5.223, 6.702, 22.4], [1.459, 8.91, 22.413], [-3.041, 11.091, 22.401], [-0.815, 4.352, 22.383], [-2.607, 6.311, 22.4], [4.045, 8.545, 22.397]]}, "structure_relaxed_in_r2scan": {"lattice_angstrom": [[4.468, 8.936, 0.0], [-8.936, 4.468, 0.0], [-0.922, 3.898, 40.315]], "species": ["Rh", "Rh", "Rh", "Rh", "Rh", "Mo", "Rh", "Mo", "Mo", "Mo", "Rh", "Rh", "Rh", "Rh", "Rh", "Rh", "Rh", "Rh", "Rh", "Cd", "Te", "Rh", "Cd", "Te", "Te", "Te", "Te", "Te", "Cd", "Cd", "Cd", "Te", "Te", "Te", "Te", "Te", "Zn", "Zn", "Zn", "Zn", "Zn", "Te", "Te", "Te", "Te", "Te", "Cd", "Cd", "Cd", "Cd", "Cd", "Te", "Te", "Te", "Te", "Te", "Zn", "Zn", "Zn", "Zn", "Zn", "Te", "Te", "Te", "Te", "Te", "Cd", "Cd", "Cd", "Cd", "Cd", "Te", "Te", "Te", "Te", "Te", "Zn", "Zn", "Zn", "Zn", "Zn", "Te", "Te", "Te", "Te", "Te", "Cd", "Cd", "Cd", "Cd", "Cd", "Te", "Te", "Te", "Te", "Te", "Zn", "Zn", "Zn", "Te", "Te", "Zn", "Te", "Rh", "Te", "Te", "Zn", "Rh", "Rh", "Rh", "Rh", "Rh", "Mo", "Zn", "Rh", "Mo", "Rh", "Rh", "Rh", "Mo", "Rh", "Rh", "Mo", "Rh", "Rh", "Mo", "Rh", "Rh", "Rh", "Rh", "Rh", "Rh", "Rh", "Rh", "Mo", "Mo", "Rh", "Rh", "Rh", "Rh", "Mo", "Mo", "Rh", "Rh", "Rh", "Rh", "Rh", "Rh", "Rh", "Rh", "Mo", "Mo", "Rh", "Rh", "Rh", "Rh", "Mo", "Mo", "Rh", "Rh", "Rh", "Rh", "Rh", "Rh", "Rh", "Rh", "Mo", "Mo", "Rh", "Rh", "Rh", "Rh", "Mo", "Mo", "Rh", "Rh", "Rh", "Rh"], "cartesian_positions_angstrom": [[-0.344, 9.051, -16.825], [-2.571, 4.644, -16.834], [-7.091, 6.758, -16.82], [-2.118, 11.11, -16.786], [0.103, 4.35, -16.785], [-4.463, 6.534, -16.773], [-4.836, 11.356, -16.717], [2.265, 8.759, -16.676], [-0.806, 6.683, -15.743], [-7.501, 4.402, -15.731], [-3.124, 2.054, -15.726], [-2.707, 8.518, -15.67], [-5.467, 8.619, -15.678], [-0.48, 1.677, -15.618], [-4.937, 4.169, -15.633], [1.707, 6.278, -15.568], [-3.16, 6.095, -14.614], [0.752, 8.482, -14.449], [3.49, 8.195, -14.352], [-1.396, 4.01, -14.388], [-4.137, 10.365, -14.344], [-6.169, 6.245, -14.323], [-0.995, 10.655, -14.297], [1.532, 4.102, -13.818], [-1.631, 7.782, -13.275], [-2.179, 1.31, -13.286], [-4.411, 4.54, -13.1], [-7.744, 4.511, -12.986], [1.957, 7.0, -12.276], [-6.657, 6.922, -11.278], [-2.308, 11.242, -11.09], [-0.074, 6.678, -10.289], [-4.244, 2.174, -10.173], [-0.232, 2.313, -10.168], [-4.18, 6.729, -10.172], [-4.837, 11.126, -10.118], [0.006, 8.856, -8.761], [-0.005, 4.512, -8.724], [-4.466, 4.484, -8.722], [-0.058, 0.08, -8.708], [-4.504, 8.861, -8.623], [-6.726, 4.46, -7.274], [2.196, 4.459, -7.204], [2.203, 8.932, -7.214], [-2.238, 4.479, -7.223], [-2.22, 8.943, -7.242], [-2.234, 11.169, -5.514], [-6.702, 6.702, -5.514], [2.234, 6.702, -5.514], [-2.234, 2.234, -5.514], [-2.234, 6.702, -5.514], [0.0, 11.169, -3.791], [-4.468, 6.702, -3.791], [-4.468, 11.169, -3.791], [0.0, 2.234, -3.791], [0.0, 6.702, -3.791], [-4.468, 4.468, -2.326], [-4.468, 8.936, -2.326], [0.0, 0.0, -2.326], [0.0, 4.468, -2.326], [0.0, 8.936, -2.326], [-6.702, 4.468, -0.862], [2.234, 4.468, -0.862], [2.234, 8.936, -0.862], [-2.234, 4.468, -0.862], [-2.234, 8.936, -0.862], [-2.234, 11.169, 0.862], [-6.702, 6.702, 0.862], [2.234, 6.702, 0.862], [-2.234, 2.234, 0.862], [-2.234, 6.702, 0.862], [0.0, 11.169, 2.586], [-4.468, 6.702, 2.586], [-4.468, 11.169, 2.586], [0.0, 2.234, 2.586], [0.0, 6.702, 2.586], [-4.468, 4.468, 4.05], [-4.468, 8.936, 4.05], [0.0, 0.0, 4.05], [0.0, 4.468, 4.05], [0.0, 8.936, 4.05], [-6.702, 4.468, 5.514], [2.234, 4.468, 5.514], [2.234, 8.936, 5.514], [-2.234, 4.468, 5.514], [-2.234, 8.936, 5.514], [-2.157, 11.152, 7.176], [-6.627, 6.714, 7.325], [2.32, 6.685, 7.238], [-2.146, 2.243, 7.272], [-2.464, 6.694, 7.194], [-4.418, 2.437, 8.869], [-4.364, 11.443, 8.882], [-0.135, 6.616, 8.89], [-4.459, 6.58, 9.14], [0.014, 2.482, 9.197], [-4.278, 9.053, 9.67], [0.244, 9.027, 9.847], [0.062, 4.694, 10.77], [2.224, 7.967, 11.289], [-1.939, 9.251, 11.563], [-0.259, 2.155, 11.866], [-6.97, 4.556, 12.009], [-0.691, 6.956, 11.998], [-3.109, 2.861, 12.129], [-5.57, 9.075, 12.184], [-3.211, 6.598, 13.054], [1.053, 4.064, 13.151], [3.842, 8.861, 13.153], [-0.993, 11.07, 13.207], [-5.802, 6.713, 13.277], [0.93, 9.054, 13.247], [-1.294, 4.827, 13.274], [-3.577, 11.257, 13.416], [-1.826, 2.156, 14.329], [-1.398, 8.482, 14.283], [-4.056, 8.685, 14.345], [3.032, 6.272, 14.347], [-3.691, 4.124, 14.37], [0.768, 1.748, 14.396], [0.348, 6.554, 14.384], [-6.324, 4.346, 14.503], [2.189, 8.543, 15.414], [-2.0, 5.975, 15.48], [-6.47, 8.191, 15.493], [-4.644, 6.29, 15.51], [0.282, 10.411, 15.481], [-0.175, 4.034, 15.506], [-2.351, 10.697, 15.564], [-4.198, 12.673, 15.599], [1.648, 5.997, 16.648], [-5.069, 3.721, 16.7], [-6.922, 5.652, 16.693], [-0.194, 7.893, 16.625], [-4.708, 10.059, 16.595], [-2.482, 3.368, 16.618], [-2.819, 8.218, 16.646], [-0.612, 1.524, 16.662], [-0.691, 5.33, 17.792], [-2.932, 12.011, 17.84], [1.171, 3.472, 17.793], [-1.062, 10.142, 17.777], [3.374, 7.868, 17.826], [-3.319, 5.629, 17.809], [-5.154, 7.553, 17.791], [1.543, 9.779, 17.779], [-1.553, 7.577, 18.942], [-8.273, 5.348, 18.972], [-1.152, 2.804, 18.952], [-3.384, 9.494, 18.934], [1.051, 7.209, 18.934], [-5.645, 4.959, 18.976], [-6.014, 9.815, 18.93], [-3.774, 3.095, 18.955], [-3.883, 6.932, 20.093], [2.804, 9.161, 20.089], [-2.035, 5.059, 20.084], [-4.268, 11.765, 20.086], [0.182, 9.454, 20.081], [-6.524, 7.228, 20.065], [0.593, 4.686, 20.063], [-1.636, 11.372, 20.084], [-4.75, 9.206, 21.21], [-2.498, 2.478, 21.265], [-4.347, 4.388, 21.237], [2.332, 6.656, 21.222], [-2.127, 8.788, 21.282], [0.091, 2.088, 21.292], [-0.296, 6.915, 21.227], [-6.988, 4.696, 21.242], [1.874, 4.05, 22.318], [-0.362, 10.742, 22.343], [-5.219, 6.693, 22.384], [1.474, 8.91, 22.404], [-3.019, 11.062, 22.379], [-0.779, 4.358, 22.361], [-2.612, 6.284, 22.39], [4.064, 8.532, 22.374]]}}], "notes_on_the_results": {"notes": ["in cells 1 and 2 the two interfaces together are rich in the semiconductor's anions, as the search could choose among a face's endings and add atoms; a real contact with fewer to draw on could have another barrier", "the chemical potentials given are in the middle of the range that the two crystals allow; the search could add or remove atoms at those, as if from a reservoir, and the interface energy includes what that gained; had the two crystals been their only source, with pure elements left over, the same cells would give about 1.3 J/m², or less if those elements reacted in turn", "at hole barriers under −0.02 eV the Fermi level is inside r²SCAN's own valence band, whose holes may hold the barrier up"]}, "run_times": ["structure search with the learned potential PET-MAD, 3 runs (140 to 238 atoms): 892 to 1,376 s each on 16 vCPUs (AMD EPYC).", "r²SCAN relaxation in our DFT code (140 atoms): 174 s on 16 vCPUs (AMD EPYC).", "r²SCAN single point in our DFT code (140 atoms): 1,009 s on 60 vCPUs (AMD EPYC).", "r²SCAN relaxation in our DFT code (178 atoms): 227 s on 60 vCPUs (AMD EPYC).", "r²SCAN single point in our DFT code (178 atoms): 367 s on 60 vCPUs (AMD EPYC)."]}